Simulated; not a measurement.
{"formula": "PbV(OH)2F3", "space_group": "P-1", "property": "relaxed structure and formation energy", "method": {"name": "r²SCAN+U+rVV10 (U = 1 eV on V)", "program": "dft", "known_error": "On oxides and halides with a U in our tests, it missed measured formation enthalpies by 0.03 eV per atom and volumes by 2% on average; but in 131 F-rich crystals, r²SCAN+rVV10, mostly without a U, made every volume smaller than the measured one, by 6% on average. Its competing phases and elements may have used any of our builds. Put on one zero, their energies agreed within 0.13 meV per atom in nine of ten, but about one magnetic run in fifty ended in another state."}, "notes": ["The values with spin–orbit coupling rest on a further run, with no atom moved and the spins started along c. All the others leave it out. In our tests on four compounds of Pb, formation energies lay 0.12 eV per atom below measured enthalpies on average without the coupling, and 0.03 below with it.", "The hull is built from a list of measured and predicted phases of these elements, in the same method. Most of those were relaxed by a learned potential and then loosely by DFT, which in a few left the potential's cell as it was.", "The energies of the metals with a U, and of O₂, F₂ and Cl₂, each have a shift that is fitted to measured formation enthalpies.", "In our tests on fluorides of Cr and Co, the method favoured the metal's higher valence by about 0.2 eV per metal atom, which bears on the energy above the hull.", "The formation energy leaves out zero-point energy, which matters with so much hydrogen.", "A label such as O1 counts that element's sites, in the structure's order.", "Our list of phases has no other structure of this formula, so none was compared.", "Its gap is called direct or indirect in the zone of the magnetic cell, which is twice as large as the crystal's primitive cell and folds its bands.", "In our tests on five chlorides and bromides, the gap in r²SCAN with a U was up to 1.5 eV too narrow. We have tested no fluoride, whose gap may be several eV too narrow.", "r²SCAN+U+rVV10 can choose the wrong magnetic order, or give one to a crystal that really has none."], "caution": "Some of these results are doubtful; see the notes after them.", "values": {"formation_energy_eV_per_atom": -2.178, "energy_above_hull_meV_per_atom": 4, "band_gap_eV": 1.79, "gap_is_direct": false, "least_direct_gap_eV": 1.84, "density_g_per_cm3": 5.66, "volume_Å3_per_atom": 11.39, "magnetic_order": "antiferromagnetic", "kind_of_order_is_decided_in_this_method": true, "net_moment_μB_per_formula_unit": 0.0, "formation_energy_with_spin_orbit_eV_per_atom": -2.138, "band_gap_with_spin_orbit_eV": 1.77, "dimensions_of_bonding": 2, "is_polar": false, "nearest_neighbours_Å": {"O–H": 0.98, "H–F": 1.63, "V–F": 1.92, "Pb–O": 2.44}, "neighbours": {"Pb": "3 O (1 at 2.44, 1 at 2.54 and 1 at 2.58 Å) and 4 F at 2.50 to 2.89 Å [2 more F at 3.02 to 3.08 Å]", "V": "3 F (1 at 1.92, 1 at 1.94 and 1 at 1.99 Å) and 3 O (2 at 1.98 and 1 at 2.06 Å) [VF₃O₃ octahedron, angles 84 to 100°]", "O1": "1 H at 0.98 Å, 2 V at 1.98 and 2.06 Å (V–O–V 96°) and 1 Pb at 2.58 Å", "O2": "1 H at 0.98 Å, 1 V at 1.98 Å and 2 Pb at 2.44 and 2.54 Å", "H1 and H2": "1 O at 0.98 Å, facing 1 F at 1.63 to 1.65 Å (O–H···F 177°)", "F1": "1 V at 1.92 Å and 2 Pb at 2.59 and 2.89 Å", "F2 and F3": "1 H at 1.63 to 1.65 Å (bonded to another atom), 1 V at 1.94 to 1.99 Å and 1 Pb at 2.50 to 2.61 Å (V–F–Pb 101 to 107°)"}, "shortest_distances_of_other_pairs_Å": {"V–V": 3.01, "Pb–V": 3.47}, "lowest_mixture_of_other_formulas": [{"formula": "V(OH)3", "space_group": "R-3", "share_of_atoms": 0.518, "formation_energy_eV_per_atom": -1.631, "structure_is_by_analogy": true}, {"formula": "Pb5V3F19", "space_group": "Cm", "share_of_atoms": 0.333, "formation_energy_eV_per_atom": -2.868, "structure_is_from": "the Materials Project"}, {"formula": "PbF2", "space_group": "Pnma", "share_of_atoms": 0.148, "formation_energy_eV_per_atom": -2.572, "structure_is_from": "the Materials Project"}], "energy_above_that_mixture_meV_per_atom": 4}, "structure": {"cell": {"a": 5.132, "b": 6.24, "c": 6.988, "alpha": 74.61, "beta": 88.07, "gamma": 72.08}, "sites": [["Pb", "2i", 0.2063, 0.1839, 0.1877], ["V", "2i", 0.161, 0.3092, 0.6739], ["O", "2i", 0.1065, 0.6473, 0.5562], ["O", "2i", 0.1024, 0.6063, 0.1252], ["H", "2i", 0.2742, 0.6934, 0.5421], ["H", "2i", 0.2744, 0.6445, 0.1256], ["F", "2i", 0.2021, 0.9827, 0.7807], ["F", "2i", 0.4459, 0.278, 0.8739], ["F", "2i", 0.4427, 0.2375, 0.4889]], "relaxed_in": "r²SCAN+U+rVV10 (U = 1 eV on V)", "before_relaxation": {"source": "a calculated one from the Open Quantum Materials Database", "space_group": "P-1", "cell": {"a": 5.052, "b": 6.131, "c": 6.862, "alpha": 75.39, "beta": 89.87, "gamma": 71.82}, "sites": [["Pb", "2i", 0.2054, 0.1762, 0.189], ["V", "2i", 0.1642, 0.3088, 0.676], ["O", "2i", 0.104, 0.6547, 0.5575], ["O", "2i", 0.1072, 0.6017, 0.1261], ["H", "2i", 0.2805, 0.6979, 0.5378], ["H", "2i", 0.2864, 0.6381, 0.1287], ["F", "2i", 0.2104, 0.9733, 0.7855], ["F", "2i", 0.4511, 0.2876, 0.8819], ["F", "2i", 0.4618, 0.2331, 0.491]]}}, "notes_on_the_results": {"notes": ["DFT reaches this structure both by itself and after a learned potential has taken the relaxation's first steps. No distortion of lower symmetry was looked for, except any that an order of spins or orbitals brings, so the crystal may be unstable against one.", "Through its 3 O and 4 F, Pb shares edges with 1 Pb and 3 V, and corners with 2 Pb and 2 V. Through its 3 O and 3 F, V shares edges with 3 Pb and 1 V, and corners with 2 Pb.", "The strongest bonds, judged by their lengths, form layers, and the shortest contact between those is H–F at 1.63 Å. Between atoms other than H it is O–F at 2.61 Å.", "The formation energy is relative to fcc Pb, V's fitted energy, O₂'s fitted energy, H₂ molecules and F₂'s fitted energy.", "Occupations of the d shells' natural orbitals, out of 1 for each spin, with U = 1 eV on V: V, majority 0.99 × 2, 0.25, 0.20, 0.13 and minority 0.21, 0.18, 0.10, 0.07, 0.06.", "The electrons with a U may settle in several states, and this is the lowest that a search found in this cell."]}, "run_times": {"relaxation_and_ground_state": ["The learned potential PET-OMat, first guess at the structure, which DFT may not use (18 atoms): 8 s on 4 vCPUs (Intel Xeon).", "r²SCAN+U+rVV10 single point, 27 runs: from 6 s (18 atoms, 60 k-points, spin-polarised, light settings) to 33 s (36 atoms, 32 k-points, spin-polarised, light settings) on 16 vCPUs, summing to 8.5 min.", "r²SCAN+U+rVV10 search for the lowest filling of the orbitals, 2 runs (18 atoms, spin-polarised, light settings): 6.0 min (12 k-points) and 6.2 min (18 k-points) on 4 vCPUs (Intel Xeon).", "r²SCAN+U+rVV10 search for the lowest filling of the orbitals (36 atoms, 12 k-points, spin-polarised, light settings): 10 s on 16 vCPUs (AMD EPYC).", "r²SCAN+U+rVV10 relaxation, 5 runs (spin-polarised): from 25 s (18 atoms, 36 k-points, 8 steps) to 55 s (18 atoms, 216 k-points, 2 steps) on 16 vCPUs, summing to 3.3 min.", "r²SCAN+U+rVV10 single point with band energies, 4 runs (36 atoms, spin-polarised): from 23 s (18 k-points, bands at 15 k-points) to 52 s (108 k-points, bands at 116 k-points) on 16 vCPUs, summing to 2.6 min.", "r²SCAN+U+rVV10+SOC single point with band energies (36 atoms, 18 k-points, bands at 15 k-points): 1.7 min on 16 vCPUs (Intel Xeon).", "Together these used 5.2 vCPU-hours."]}}